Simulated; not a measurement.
{"series": "on bare Co(0001): MCl₅ dissociates at its bond to Cl", "what_changes": "the central atom M", "about": "These values are gathered from the members' own records, and the series may have further members that aren't given here. A pair of members is compared in the methods that have both. The methods disagree on it if two put it in opposite orders, each by more than any stated margin, and it's otherwise too close to tell if one is within that margin. Signs are counted likewise. A percentage is null where the mean size is within the margin. Agreement between methods doesn't show that they're right.", "quantities": [{"quantity": "the barrier from the lowest earlier minimum on the surface to the saddle, in eV", "methods_and_checks": ["Plane-wave PAW DFT on slabs in the DFT code, with no zero-point terms. A learned potential proposed the structures, r²SCAN+rVV10 converged them, and any other method is a single point on those. This sort of step missed our check against measurements. Against 10 barriers from the gas to the dissociation of H₂, CH₄ and NH₃ on elemental metals, derived from experiments, r²SCAN+rVV10 was off by 0.34 eV on average (55% of their mean size), and too low in 9. Of 24 differences over 0.3 eV between those cases, r²SCAN+rVV10 had the right sign in 24, and was off by 0.26 eV (35%) on average. Most of the references are for a rigid face, where ours relaxes. That of H₂ on Ru is on the way in from the gas, where ours is a later saddle. No precursor was checked. The methods' agreement is therefore also counted without them."], "members": [{"member": "Mo", "r²SCAN+rVV10": 0.06, "rev-vdW-DF2": 0.03, "RPBE": -0.12}, {"member": "Ta", "r²SCAN+rVV10": 0.03, "rev-vdW-DF2": 0.09, "RPBE": 0.08}, {"member": "W", "note": "Its own record lists a doubt.", "r²SCAN+rVV10": 0.17, "rev-vdW-DF2": 0.16, "RPBE": 0.12}], "agreement": {"margin": 0.03, "rev-vdW-DF2 against r²SCAN+rVV10": {"on_each_member's_sign": {"agree": 1, "disagree": 0, "too_close_to_tell": 2}, "on_each_pair's_order": {"agree": 2, "disagree": 0, "too_close_to_tell": 1}, "mean_difference": 0.00667, "mean_absolute_difference_as_percent_of_the_mean_size": 38.5, "mean_absolute_difference_in_changes_between_members_as_percent_of_their_mean_size": 64.3}, "RPBE against r²SCAN+rVV10": {"on_each_member's_sign": {"agree": 1, "disagree": 1, "too_close_to_tell": 1}, "on_each_pair's_order": {"agree": 2, "disagree": 0, "too_close_to_tell": 1}, "mean_difference": -0.06, "mean_absolute_difference_as_percent_of_the_mean_size": 107.7, "mean_absolute_difference_in_changes_between_members_as_percent_of_their_mean_size": 164.3}}}, {"quantity": "the largest rise on the whole way from the reactants to the products, any desorption included, in eV", "methods_and_checks": ["Plane-wave PAW DFT on slabs in the DFT code, with no zero-point terms. A learned potential proposed the structures, r²SCAN+rVV10 converged them, and any other method is a single point on those. This sort of step missed our check against measurements. Against 10 barriers from the gas to the dissociation of H₂, CH₄ and NH₃ on elemental metals, derived from experiments, r²SCAN+rVV10 was off by 0.34 eV on average (55% of their mean size), and too low in 9. Of 24 differences over 0.3 eV between those cases, r²SCAN+rVV10 had the right sign in 24, and was off by 0.26 eV (35%) on average. Most of the references are for a rigid face, where ours relaxes. That of H₂ on Ru is on the way in from the gas, where ours is a later saddle. No precursor was checked. The methods' agreement is therefore also counted without them."], "members": [{"member": "Mo", "r²SCAN+rVV10": 0.06, "rev-vdW-DF2": 0.03, "RPBE": 0.0}, {"member": "Ta", "r²SCAN+rVV10": 0.03, "rev-vdW-DF2": 0.09, "RPBE": 0.08}, {"member": "W", "note": "Its own record lists a doubt.", "r²SCAN+rVV10": 0.17, "rev-vdW-DF2": 0.16, "RPBE": 0.12}], "agreement": {"margin": 0.03, "rev-vdW-DF2 against r²SCAN+rVV10": {"on_each_member's_sign": {"agree": 1, "disagree": 0, "too_close_to_tell": 2}, "on_each_pair's_order": {"agree": 2, "disagree": 0, "too_close_to_tell": 1}, "mean_difference": 0.00667, "mean_absolute_difference_as_percent_of_the_mean_size": 38.5, "mean_absolute_difference_in_changes_between_members_as_percent_of_their_mean_size": 64.3}, "RPBE against r²SCAN+rVV10": {"on_each_member's_sign": {"agree": 1, "disagree": 0, "too_close_to_tell": 2}, "on_each_pair's_order": {"agree": 2, "disagree": 0, "too_close_to_tell": 1}, "mean_difference": -0.02, "mean_absolute_difference_as_percent_of_the_mean_size": 61.5, "mean_absolute_difference_in_changes_between_members_as_percent_of_their_mean_size": 78.6}}}, {"quantity": "the saddle's energy from the gas, in eV", "methods_and_checks": ["Plane-wave PAW DFT on slabs in the DFT code, with no zero-point terms. A learned potential proposed the structures, r²SCAN+rVV10 converged them, and any other method is a single point on those. This sort of step missed our check against measurements. Against 10 barriers from the gas to the dissociation of H₂, CH₄ and NH₃ on elemental metals, derived from experiments, r²SCAN+rVV10 was off by 0.34 eV on average (55% of their mean size), and too low in 9. Of 24 differences over 0.3 eV between those cases, r²SCAN+rVV10 had the right sign in 24, and was off by 0.26 eV (35%) on average. Most of the references are for a rigid face, where ours relaxes. That of H₂ on Ru is on the way in from the gas, where ours is a later saddle. No precursor was checked. The methods' agreement is therefore also counted without them."], "members": [{"member": "Mo", "note": "Its own record lists a doubt. Its path starts with one bond already parted, for which no saddle was located. Its saddle is very loose, or another motion's. The program warned of one of its states in rev-vdW-DF2 and RPBE.", "r²SCAN+rVV10": -4.69, "rev-vdW-DF2": -4.04, "RPBE": -1.86}, {"member": "Ta", "r²SCAN+rVV10": -3.0, "rev-vdW-DF2": -2.57, "RPBE": -0.45}, {"member": "W", "note": "Its own record lists a doubt.", "r²SCAN+rVV10": -4.03, "rev-vdW-DF2": -3.65, "RPBE": -1.47}], "agreement": {"margin": 0.03, "rev-vdW-DF2 against r²SCAN+rVV10": {"on_each_member's_sign": {"agree": 3, "disagree": 0}, "on_each_pair's_order": {"agree": 3, "disagree": 0}, "mean_difference": 0.487, "mean_absolute_difference_as_percent_of_the_mean_size": 12.5, "mean_absolute_difference_in_changes_between_members_as_percent_of_their_mean_size": 16.0}, "RPBE against r²SCAN+rVV10": {"on_each_member's_sign": {"agree": 3, "disagree": 0}, "on_each_pair's_order": {"agree": 3, "disagree": 0}, "mean_difference": 2.65, "mean_absolute_difference_as_percent_of_the_mean_size": 67.7, "mean_absolute_difference_in_changes_between_members_as_percent_of_their_mean_size": 16.6}}}, {"quantity": "the reaction energy, in eV", "methods_and_checks": ["Plane-wave PAW DFT on slabs in the DFT code, with no zero-point terms. A learned potential proposed the structures, r²SCAN+rVV10 converged them, and any other method is a single point on those. This sort of step missed our check against measurements. Against 10 barriers from the gas to the dissociation of H₂, CH₄ and NH₃ on elemental metals, derived from experiments, r²SCAN+rVV10 was off by 0.34 eV on average (55% of their mean size), and too low in 9. Of 24 differences over 0.3 eV between those cases, r²SCAN+rVV10 had the right sign in 24, and was off by 0.26 eV (35%) on average. Most of the references are for a rigid face, where ours relaxes. That of H₂ on Ru is on the way in from the gas, where ours is a later saddle. No precursor was checked. The methods' agreement is therefore also counted without them."], "members": [{"member": "Mo", "note": "Its own record lists a doubt.", "r²SCAN+rVV10": -5.34, "rev-vdW-DF2": -4.66, "RPBE": -2.27}, {"member": "Ta", "r²SCAN+rVV10": -3.64, "rev-vdW-DF2": -3.16, "RPBE": -0.84}, {"member": "W", "note": "Its own record lists a doubt.", "r²SCAN+rVV10": -4.67, "rev-vdW-DF2": -4.27, "RPBE": -2.02}], "agreement": {"margin": 0.03, "rev-vdW-DF2 against r²SCAN+rVV10": {"on_each_member's_sign": {"agree": 3, "disagree": 0}, "on_each_pair's_order": {"agree": 3, "disagree": 0}, "mean_difference": 0.52, "mean_absolute_difference_as_percent_of_the_mean_size": 11.4, "mean_absolute_difference_in_changes_between_members_as_percent_of_their_mean_size": 16.5}, "RPBE against r²SCAN+rVV10": {"on_each_member's_sign": {"agree": 3, "disagree": 0}, "on_each_pair's_order": {"agree": 3, "disagree": 0}, "mean_difference": 2.84, "mean_absolute_difference_as_percent_of_the_mean_size": 62.4, "mean_absolute_difference_in_changes_between_members_as_percent_of_their_mean_size": 24.7}}}, {"quantity": "the adsorption energy, in eV", "methods_and_checks": ["Plane-wave PAW DFT on slabs in the DFT code, with no zero-point terms. A learned potential proposed the structures, r²SCAN+rVV10 converged them, and any other method is a single point on those. This sort of step missed our check against measurements. Against 10 barriers from the gas to the dissociation of H₂, CH₄ and NH₃ on elemental metals, derived from experiments, r²SCAN+rVV10 was off by 0.34 eV on average (55% of their mean size), and too low in 9. Of 24 differences over 0.3 eV between those cases, r²SCAN+rVV10 had the right sign in 24, and was off by 0.26 eV (35%) on average. Most of the references are for a rigid face, where ours relaxes. That of H₂ on Ru is on the way in from the gas, where ours is a later saddle. No precursor was checked. The methods' agreement is therefore also counted without them."], "members": [{"member": "Ta", "r²SCAN+rVV10": -3.03, "rev-vdW-DF2": -2.66, "RPBE": -0.53}, {"member": "W", "note": "Its own record lists a doubt.", "r²SCAN+rVV10": -4.2, "rev-vdW-DF2": -3.8, "RPBE": -1.58}], "agreement": {"margin": 0.03, "rev-vdW-DF2 against r²SCAN+rVV10": {"on_each_member's_sign": {"agree": 2, "disagree": 0}, "on_each_pair's_order": {"agree": 1, "disagree": 0}, "mean_difference": 0.385, "mean_absolute_difference_as_percent_of_the_mean_size": 10.7, "mean_absolute_difference_in_changes_between_members_as_percent_of_their_mean_size": 2.6}, "RPBE against r²SCAN+rVV10": {"on_each_member's_sign": {"agree": 2, "disagree": 0}, "on_each_pair's_order": {"agree": 1, "disagree": 0}, "mean_difference": 2.56, "mean_absolute_difference_as_percent_of_the_mean_size": 70.8, "mean_absolute_difference_in_changes_between_members_as_percent_of_their_mean_size": 10.3}}}]}